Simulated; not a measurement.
{"formula": "LaNiSn", "space_group": "Pnma", "property": "shifts of the vibrations at Γ with pressure", "method": {"name": "harmonic modes at Γ, from force constants by perturbation theory in r²SCAN, in cells with 2% less and more volume, with the shape and atoms relaxed", "program": "The DFT code, with our own scripts for the modes and their slopes", "known_error": "In our only test on a metal, Sb, the slope was nearly twice the measured one, while in 14 insulators without moments, half of 62 measured slopes, all under 10 cm⁻¹ per GPa, were met within 0.4."}, "notes": ["A Grüneisen parameter is −d ln ν/d ln V, and a slope is that times the frequency over the bulk modulus, both at zero pressure and 0 K.", "In our tests, two codes' Grüneisen parameters differed by up to 0.15 for lines above 170 cm⁻¹, and mostly by up to 0.4 for those from 90 to 150, and none under 90 was compared. For a line near 90 cm⁻¹ that pressure softens fast, they were −5.9 and −4.4.", "In our tests on 20 non-magnetic metals in r²SCAN, 1.5 times the k-points along each axis changed the highest line's Grüneisen parameter by 3% or less in 18, and by 10 and 14% in the other two.", "The k-points can move a metal's low modes far: in our tests a denser mesh raised one by half in one metal, and made a large imaginary one real in another.", "The values leave out spin–orbit coupling."], "caution": "Some of these results are doubtful; see the notes after them.", "values": {"highest_mode_slope_cm-1_per_GPa": 6.7, "highest_mode_gruneisen_parameter": 2.47, "least_gruneisen_parameter_of_modes_from_50_cm-1": 0.7, "modes": [{"frequency_cm-1": 66, "symmetry": "B2g", "allowed_in": "Raman", "gruneisen_parameter": 2.6, "slope_cm-1_per_GPa": 2.5, "kinetic_energy_and_motion": "La 57%, Sn 24%, Ni 19%"}, {"frequency_cm-1": 69, "symmetry": "Ag", "allowed_in": "Raman", "gruneisen_parameter": 1.4, "slope_cm-1_per_GPa": 1.4, "kinetic_energy_and_motion": "La 40%, Sn 32%, Ni 28%"}, {"frequency_cm-1": 72, "symmetry": "B3u", "allowed_in": "infrared", "gruneisen_parameter": 1.9, "slope_cm-1_per_GPa": 1.9, "kinetic_energy_and_motion": "La 79%, Sn 20%"}, {"frequency_cm-1": 74, "symmetry": "B1g", "allowed_in": "Raman", "gruneisen_parameter": 1.2, "slope_cm-1_per_GPa": 1.3, "kinetic_energy_and_motion": "Sn 45%, La 41%"}, {"frequency_cm-1": 74, "symmetry": "Ag", "allowed_in": "Raman", "gruneisen_parameter": 2.5, "slope_cm-1_per_GPa": 2.7, "kinetic_energy_and_motion": "La 56%, Sn 39%"}, {"frequency_cm-1": 77, "symmetry": "B3g", "allowed_in": "Raman", "gruneisen_parameter": 0.9, "slope_cm-1_per_GPa": 1.0, "kinetic_energy_and_motion": "Ni 58%, Sn 39%"}, {"frequency_cm-1": 92, "symmetry": "B1u", "allowed_in": "infrared", "gruneisen_parameter": 0.9, "slope_cm-1_per_GPa": 1.2, "kinetic_energy_and_motion": "Ni 45%, Sn 38%, La 17%"}, {"frequency_cm-1": 92, "symmetry": "Ag", "allowed_in": "Raman", "gruneisen_parameter": 1.8, "slope_cm-1_per_GPa": 2.4, "kinetic_energy_and_motion": "Ni 75%, Sn 15%"}, {"frequency_cm-1": 95, "symmetry": "Au", "allowed_in": "neither Raman nor infrared", "gruneisen_parameter": 0.7, "slope_cm-1_per_GPa": 1.0, "kinetic_energy_and_motion": "Ni 38%, La 32%, Sn 31%"}, {"frequency_cm-1": 104, "symmetry": "B2g", "allowed_in": "Raman", "gruneisen_parameter": 0.9, "slope_cm-1_per_GPa": 1.4, "kinetic_energy_and_motion": "La 40%, Ni 32%, Sn 28%"}, {"frequency_cm-1": 106, "symmetry": "Ag", "allowed_in": "Raman", "gruneisen_parameter": 1.3, "slope_cm-1_per_GPa": 2.1, "kinetic_energy_and_motion": "La 53%, Sn 28%, Ni 19%"}, {"frequency_cm-1": 108, "symmetry": "Au", "allowed_in": "neither Raman nor infrared", "gruneisen_parameter": 1.2, "slope_cm-1_per_GPa": 1.8, "kinetic_energy_and_motion": "La 68%, Ni 18%"}, {"frequency_cm-1": 109, "symmetry": "B3u", "allowed_in": "infrared", "gruneisen_parameter": 3.0, "slope_cm-1_per_GPa": 4.7, "kinetic_energy_and_motion": "Ni 69%, La 26%"}, {"frequency_cm-1": 111, "symmetry": "B1u", "allowed_in": "infrared", "gruneisen_parameter": 3.0, "slope_cm-1_per_GPa": 4.9, "kinetic_energy_and_motion": "Ni 51%, La 38%"}, {"frequency_cm-1": 113, "symmetry": "B1g", "allowed_in": "Raman", "gruneisen_parameter": 2.3, "slope_cm-1_per_GPa": 3.8, "kinetic_energy_and_motion": "Ni 70%, La 30%"}, {"frequency_cm-1": 113, "symmetry": "B2g", "allowed_in": "Raman", "gruneisen_parameter": 2.2, "slope_cm-1_per_GPa": 3.6, "kinetic_energy_and_motion": "La 50%, Ni 38%"}, {"frequency_cm-1": 121, "symmetry": "B2u", "allowed_in": "infrared", "gruneisen_parameter": 1.9, "slope_cm-1_per_GPa": 3.3, "kinetic_energy_and_motion": "Ni 58%, La 40%"}, {"frequency_cm-1": 122, "symmetry": "B1u", "allowed_in": "infrared", "gruneisen_parameter": 2.1, "slope_cm-1_per_GPa": 3.8, "kinetic_energy_and_motion": "La 53%, Ni 25%, Sn 23%"}, {"frequency_cm-1": 122, "symmetry": "B3g", "allowed_in": "Raman", "gruneisen_parameter": 1.4, "slope_cm-1_per_GPa": 2.5, "kinetic_energy_and_motion": "La 92%"}, {"frequency_cm-1": 135, "symmetry": "B2g", "allowed_in": "Raman", "gruneisen_parameter": 2.3, "slope_cm-1_per_GPa": 4.5, "kinetic_energy_and_motion": "Sn 71%, La 17%"}, {"frequency_cm-1": 137, "symmetry": "B3u", "allowed_in": "infrared", "gruneisen_parameter": 1.7, "slope_cm-1_per_GPa": 3.5, "kinetic_energy_and_motion": "Sn 64%, La 35%"}, {"frequency_cm-1": 138, "symmetry": "B3u", "allowed_in": "infrared", "gruneisen_parameter": 1.6, "slope_cm-1_per_GPa": 3.3, "kinetic_energy_and_motion": "Ni 54%, Sn 35%"}, {"frequency_cm-1": 141, "symmetry": "B1u", "allowed_in": "infrared", "gruneisen_parameter": 2.1, "slope_cm-1_per_GPa": 4.3, "kinetic_energy_and_motion": "La 45%, Sn 44%"}, {"frequency_cm-1": 145, "symmetry": "Ag", "allowed_in": "Raman", "gruneisen_parameter": 2.1, "slope_cm-1_per_GPa": 4.5, "kinetic_energy_and_motion": "Sn 42%, La 38%, Ni 20%"}, {"frequency_cm-1": 150, "symmetry": "B2g", "allowed_in": "Raman", "gruneisen_parameter": 1.9, "slope_cm-1_per_GPa": 4.2, "kinetic_energy_and_motion": "Ni 78%, La 16%"}, {"frequency_cm-1": 158, "symmetry": "Au", "allowed_in": "neither Raman nor infrared", "gruneisen_parameter": 2.0, "slope_cm-1_per_GPa": 4.5, "kinetic_energy_and_motion": "Sn 55%, Ni 45%"}, {"frequency_cm-1": 160, "symmetry": "B3g", "allowed_in": "Raman", "gruneisen_parameter": 2.0, "slope_cm-1_per_GPa": 4.7, "kinetic_energy_and_motion": "Sn 53%, Ni 42%"}, {"frequency_cm-1": 162, "symmetry": "B2u", "allowed_in": "infrared", "gruneisen_parameter": 1.4, "slope_cm-1_per_GPa": 3.4, "kinetic_energy_and_motion": "Sn 60%, Ni 24%, La 16%"}, {"frequency_cm-1": 168, "symmetry": "B2g", "allowed_in": "Raman", "gruneisen_parameter": 1.8, "slope_cm-1_per_GPa": 4.5, "kinetic_energy_and_motion": "Sn 58%, Ni 22%, La 20%"}, {"frequency_cm-1": 174, "symmetry": "B1g", "allowed_in": "Raman", "gruneisen_parameter": 1.59, "slope_cm-1_per_GPa": 4.0, "kinetic_energy_and_motion": "Sn 54%, La 30%, Ni 16%"}, {"frequency_cm-1": 174, "symmetry": "B3u", "allowed_in": "infrared", "gruneisen_parameter": 2.48, "slope_cm-1_per_GPa": 6.2, "kinetic_energy_and_motion": "Ni 57%, Sn 39%"}, {"frequency_cm-1": 178, "symmetry": "B1u", "allowed_in": "infrared", "gruneisen_parameter": 2.09, "slope_cm-1_per_GPa": 5.4, "kinetic_energy_and_motion": "Ni 51%, Sn 46%"}, {"frequency_cm-1": 185, "symmetry": "Ag", "allowed_in": "Raman", "gruneisen_parameter": 2.47, "slope_cm-1_per_GPa": 6.7, "kinetic_energy_and_motion": "Ni 53%, Sn 45%"}], "bulk_modulus_GPa": 69, "percent_change_of_axes_for_1_percent_of_volume": {"a": 0.21, "b": 0.27, "c": 0.52}}, "structure": {"cell": {"a": 7.856, "b": 4.747, "c": 7.216}, "sites": [["La", "4c", 0.0355, 0.25, 0.1859], ["Ni", "4c", 0.3293, 0.25, 0.9262], ["Sn", "4c", 0.1782, 0.25, 0.6045]], "relaxed_in": "r²SCAN", "starting_structure": "a calculated one from the Materials Project"}, "ground_state": {"method": "r²SCAN", "program": "dft", "energy_above_hull_meV_per_atom": 3, "magnetic_order": "none"}, "notes_on_the_results": {"notes": ["If it's really a metal, free electrons largely hide the infrared lines.", "A separate calculation of its harmonic spectrum, by frozen waves, found no imaginary mode at its own wavevectors."]}, "run_times": {"this_property": ["r²SCAN relaxation in a fixed cell, 8 runs (12 atoms, 350 k-points): from 14 s (2 steps) to 41 s (5 steps) on 16 vCPUs (AMD EPYC), summing to 3.6 min.", "r²SCAN DFPT Γ-point phonons with their ground state, 3 runs (12 atoms, 350 k-points): 23 to 62 min each on 16 vCPUs, summing to 1.9 h.", "Together these used 31 vCPU-hours."]}}